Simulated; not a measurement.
{"formula": "Li8N2Te", "space_group": "I4_1md", "property": "Pockels effect", "method": {"name": "r²SCAN perturbation theory for χ⁽²⁾, the Raman tensors, the Born charges and the vibrations at Γ, in a clamped cell at 0 K and at low optical frequency", "program": "The DFT code, with our own scripts for combining those by Veithen, Gonze and Ghosez's formula", "known_error": "In our tests on ten bulk crystals with gaps over 1.5 eV in r²SCAN, a main entry was typically 16% from the measured one and 0.6 to 1.3 times it, but three or four times off against films of AlN and GaN, and other entries were rougher."}, "notes": ["r is in Voigt's notation, with x, y and z along a, b and c. Symmetry gives the entries that aren't listed, and all change sign in the inverted crystal.", "Each largest value is over all polarisations of the light and directions of the field. The field's sense, which isn't given, is the one that makes r positive, and its parts' signs follow that.", "A field E changes the refractive index n by −n³rE/2.", "The values leave out spin–orbit coupling.", "The remaining notes are on the crystal's structure and ground state.", "The gap in r²SCAN is typically 20 to 30% too narrow, by our tests."], "values": {"largest_r_pm_per_V": 0.47, "largest_n3r_pm_per_V": 6.06, "largest_n3r_over_the_permittivity_along_the_field_pm_per_V": 0.41, "of_the_largest_r": {"light_polarised": "at θ = 90° from z, at any φ", "field": "along c", "electrons_part_pm_per_V": 0.16, "ions_part_pm_per_V": 0.32, "clamped_permittivity_along_the_field": 14.9, "vibrations_that_give_most": [{"frequency_cm-1": 320, "part_pm_per_V": 0.19, "kinetic_energy": "86% on Li and 14% on N"}, {"frequency_cm-1": 132, "part_pm_per_V": 0.14, "kinetic_energy": "47% on Li, 37% on Te and 15% on N"}, {"frequency_cm-1": 415, "part_pm_per_V": 0.12, "kinetic_energy": "81% on Li and 19% on N"}]}, "r_pm_per_V": {"r13": 0.47, "r33": 0.23, "r51": 0.1}, "electrons_parts_pm_per_V": {"r13": 0.16, "r33": -0.17, "r51": 0.16}, "ions_parts_pm_per_V": {"r13": 0.32, "r33": 0.4, "r51": -0.05}, "refractive_indices_for_light_polarised": {"across c": 2.343, "along c": 2.338}}, "structure": {"cell": {"a": 7.167, "c": 10.191}, "sites": [["Li", "4a", 0, 0, 0], ["Li", "4a", 0, 0, 0.4178], ["Li", "8b", 0, 0.1542, 0.1845], ["Li", "16c", 0.1861, 0.2456, 0.5476], ["N", "8b", 0, 0.269, 0.3759], ["Te", "4a", 0, 0, 0.7296]], "relaxed_in": "r²SCAN", "starting_structure": "a calculated one from the Materials Project"}, "ground_state": {"method": "r²SCAN", "program": "dft", "energy_above_hull_meV_per_atom": 0, "magnetic_order": "none"}, "notes_on_the_results": {"notes": ["The electrons' response keeps r²SCAN's own gap, which is about 3.1 eV on its k-mesh, though a mesh can miss the band edges. The cell is clamped, as above its acoustic resonances, so the part that a piezoelectric strain adds is left out.", "The product n³r is largest for about the same light and field as r.", "The ratio of n³r to the clamped permittivity along the field is largest for about the same light and field as r."]}, "run_times": {"this_property": ["r²SCAN DFPT Raman tensors and χ⁽²⁾ with their ground state (22 atoms, 3×3×3 k-mesh, 4×4×4 k-mesh for the density and further k-points of its own for the field's response): 1.7 min on 16 vCPUs (Intel Xeon).", "r²SCAN DFPT Γ-point phonons, permittivity and Born charges with their ground state (22 atoms, 75 k-points, further k-points of its own for the field's response): 39 s on 16 vCPUs (AMD EPYC).", "Together these used 38 vCPU-minutes."]}}